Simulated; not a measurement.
{"subject": "Diffusion of one Cu adatom on two layers of pseudomorphic Ag on Pt(111)", "series": ["Adatoms on two layers of pseudomorphic Ag on Pt(111), in which the adatom changes", "Cu adatoms on Pt(111), with a pseudomorphic cap beneath them, in which the cap changes"], "substrate": "The cell has Ag₃₂Pt₄₈ and one adatom, in 11.08 × 11.08 Å at 60°, and is 24.6 Å high. It was cut from the fcc crystal (a = 3.918 Å in PBEsol), with close-packed rows along x, and its lowest 32 atoms are held. The added element's arrangement is a chosen model, begun on the sites that continue the metal's own stacking, and wasn't compared with others, such as mixed, clustered or misfitted ones. The clean slab was relaxed in each semilocal method, also from one random shake, which found nothing lower by over 0.02 eV. No other reconstruction was tried, whatever the real face does.", "method": {"PBEsol": "Plane-wave PAW in the DFT code, with a cutoff of 420 eV (the middle of a smooth one), 3 × 3 k-points centred on Γ, Gaussian smearing of 0.15 eV extrapolated to zero, and a dipole correction. Sites and saddles were run without spin, unless a test of each found a lower magnetic state. Each site and saddle is converged to 0.03 eV/Å on DFT's own forces, and each saddle's DFT curvature along its path is negative or nearly zero, unless a doubt says otherwise. Forces had an SCF tolerance of 1e-6 eV an atom, which is looser than the default. Each energy had the default, and the program's search for lower electronic states. In a magnetic slab that search keeps the order of the slab's moments.", "r²SCAN+rVV10": "Converged in the same way at its own lattice constant (+0.2%), with a cutoff of 570 eV. Its points began at PBEsol's, and it had no search of its own for other sites or paths.", "RPBE": "Converged in the same way at its own lattice constant (+1.9%), with a cutoff of 420 eV. Its points began at PBEsol's, and it had no search of its own for other sites or paths.", "search": "The learned potential PET-MAD-S v1.6.0, corrected to this case's 9 PBEsol points, proposed the structures. From 6 unlike places it found 2 sites and traced 1 path between sites, and 4 exchanges with one surface atom, of which DFT followed the lowest if it came within about 0.6 eV of the hops. Every energy here is DFT's, but which sites a saddle joins, and the stability of each point in other directions, rest on that corrected potential. An exchange that DFT didn't follow can still end far below the adatom's lowest site.", "left_out": "The energies have no zero-point or thermal part, and no spin–orbit coupling. The cell is neutral, and the surface has no defects but those named."}, "known_errors": ["No measurement on a strained, capped, alloyed or partly covered metal was compared. Against 87 measured barriers on flat faces, mostly of metals, r²SCAN+rVV10's median error is 26% (0.08 eV), more often too high than too low, which misses our mark of 20%. Between cases that share an adatom or a substrate and differ by over 0.1 eV, it has the right order in 169 of 186 pairs, with a mean error of 47% of the mean difference. The measurements have errors too, and those of different laboratories sometimes differ severalfold. On the 67 that all three have, the median errors are 25% in r²SCAN+rVV10, 26% in PBEsol and 19% in RPBE.", "Against 26 measured adsorption energies of metal atoms, nearly all on metals, r²SCAN+rVV10's median error is 26% (0.53 eV; always guessing the measured median gives 15%), and it binds too strongly in 21. That misses our mark of 10%.", "A harder search from other starts, begun on another potential, was made for 24 random cases of this sort. It changed none of 31 barriers by over 0.03 eV, and 2 more had a value in only one of the searches. Rearranged structures are only met by chance, and it met one over 0.1 eV below the usual search's lowest in 1 of those cases. In one its lowest site was 1.6 eV (20%) higher.", "In 15 random cases on flat metals, two more layers with a finer k-mesh and more vacuum changed barriers by a mean of 0.01 eV (2% of their mean size) and at most 0.03 eV, and adsorption energies by a mean of 0.04 eV (1% or less of their mean size) and at most 0.14 eV. In 1 case the larger cell gave no barrier. In one more the two cells' lowest sites were unlike structures, 2.8 eV apart.", "In 11 random cases on flat metals, a wider cell changed barriers by a mean of 0.01 eV (3% of their mean size) and at most 0.07 eV, and adsorption energies by a mean of 0.04 eV (1% of their mean size) and at most 0.11 eV. In one more the two cells' lowest sites were unlike structures, 1.1 eV apart."], "meanings": "An adsorption energy is from the clean slab and the free atom, and is negative where the atom binds. A barrier for hopping is the highest saddle on the lowest route that was found from the adatom's lowest site to a copy of it, less that site's energy. A structure counts as rearranged, and not as a site, if an atom of the slab has left its place, or if the adatom lies over 2 Å below where it would touch the slab from above (by covalent radii).", "doubts": ["Some of these results are doubtful; see the notes after them."], "energies_eV": {"barrier for hopping, in the easiest direction": {"PBEsol": 0.064, "r²SCAN+rVV10": 0.056, "RPBE": 0.026}, "adsorption energy": {"PBEsol": -2.804, "r²SCAN+rVV10": -2.81, "RPBE": -1.98}}, "agreement_between_methods": ["The barrier for hopping spans 0.038 eV among these 3 methods, or 78% of their mean size.", "The adsorption energy spans 0.830 eV among these 3 methods, or 33% of their mean size.", "They agree on the sign of each energy that more than one of them gives."], "rates_per_second": {"about": "At 25, 100, 250 and 400 °C, for crossing one copy of that saddle from the site that its barrier counts from, by transition-state theory with no tunnelling or recrossing. Every method takes PBEsol's prefactors, which treat the adatom alone, on a held slab, as a quantum harmonic oscillator. The prefactors haven't been checked against measurements, and an error of 0.1 eV in a barrier changes a rate 49-fold at 25 °C and 5.6-fold at 400 °C.", "hopping, in the easiest direction": {"prefactor": "2.0e12, 2.0e12, 2.0e12, 2.0e12 (from vibrations of 2.7, 2.7 and 5.3 THz at the site, and 3.5 and 5.4 THz across the saddle)", "note": "The barrier is under 3 kT from 25 °C in PBEsol, r²SCAN+rVV10 and RPBE. The motion is then no longer by separate hops, and the rate is only a scale.", "PBEsol": "1.7e11, 2.7e11, 4.8e11, 6.6e11", "r²SCAN+rVV10": "2.3e11, 3.5e11, 5.8e11, 7.6e11", "RPBE": "7.3e11, 8.9e11, 1.1e12, 1.3e12", "fastest_over_slowest": "4.4, 3.3, 2.3, 1.9"}}, "routes_in_PBEsol": {"barrier for hopping, in the easiest direction": "Routes of this height span the whole plane. On the corrected potential one of them has 2 moves, of 1.6 and 1.6 Å, and advances by (1.4, 2.4) Å."}, "sites_and_saddles_in_PBEsol": {"lowest site": {"place": "an fcc hollow (above no atom of the second layer)", "nearest_neighbours_A": "1 Ag at 2.51, 2 Ag at 2.52", "height_over_the_clean_slab's_outermost_atom_A": 1.9, "most_displaced_atom_of_the_slab": "Ag, by 0.03 Å", "adatom's_Bader_charge_e": 0.09, "adatom's_Hirshfeld_moment_muB": 0.0, "change_in_the_work_function_eV": -0.25, "atoms_around_the_adatom_A": "Cu 0.00 0.00 0.00; Ag 0.00 1.62 -1.92; Ag 1.41 -0.81 -1.92; Ag -1.41 -0.81 -1.92; Ag 2.77 1.60 -1.88; Ag -2.77 1.60 -1.88; Ag 0.00 -3.20 -1.88"}, "saddle of the hop": {"energy_over_the_lowest_site_eV": 0.064, "place": "a bridge", "nearest_neighbours_A": "2 Ag at 2.46, 1 Ag at 2.90, 1 Ag at 2.94", "height_over_the_clean_slab's_outermost_atom_A": 1.88, "most_displaced_atom_of_the_slab": "Ag, by 0.15 Å", "adatom's_Bader_charge_e": 0.09, "adatom's_Hirshfeld_moment_muB": 0.0, "change_in_the_work_function_eV": -0.25, "adatom's_rough_share_of_the_motion_along_the_path": 0.96, "atoms_around_the_adatom_A": "Cu 0.00 0.00 0.00; Ag 0.70 -1.26 -1.99; Ag -0.74 1.24 -1.99; Ag 2.01 1.16 -1.74; Ag -2.05 -1.18 -1.74; Ag 3.46 -1.22 -1.88; Ag 0.67 3.60 -1.88; Ag -0.72 -3.63 -1.88; Ag -3.50 1.19 -1.88"}, "other site 1": {"energy_over_the_lowest_site_eV": 0.011, "place": "an hcp hollow (above an atom of the second layer)", "nearest_neighbours_A": "3 Ag at 2.52", "height_over_the_clean_slab's_outermost_atom_A": 1.91, "most_displaced_atom_of_the_slab": "Ag, by 0.04 Å", "adatom's_Bader_charge_e": 0.09, "adatom's_Hirshfeld_moment_muB": 0.0, "change_in_the_work_function_eV": -0.26, "atoms_around_the_adatom_A": "Cu 0.00 0.00 0.00; Ag 0.00 -1.62 -1.93; Ag 1.40 0.81 -1.93; Ag -1.40 0.81 -1.93; Ag 0.00 3.20 -1.89; Ag -2.77 -1.60 -1.89; Ag 2.77 -1.60 -1.88"}}, "clean_surface": {"work_function_eV": {"PBEsol": 4.76, "r²SCAN+rVV10": 4.68, "RPBE": 4.41}, "top_layer's_d_band_centre_from_the_Fermi_level_eV": {"PBEsol": {"Ag": -4.13}}, "largest_Hirshfeld_moment_of_an_atom_muB": {"PBEsol": 0.0, "r²SCAN+rVV10": 0.27, "RPBE": 0.0}}, "free_atom": {"moment_muB": {"PBEsol": 1.0, "r²SCAN+rVV10": 1.0, "RPBE": 1.0}}, "notes_on_the_results": {"doubts": ["The clean slab is magnetic in r²SCAN+rVV10 (up to 0.27 μB on an atom), but not in PBEsol and RPBE. That magnetism may be an error of the functional, which its values then carry."]}, "run_times": ["r²SCAN+rVV10 relaxation of a bulk metal in the DFT code (1 atoms): 10 s on 8 vCPUs (AMD EPYC).", "r²SCAN+rVV10 relaxation of a clean slab (80 atoms): 1,376 s on 16 vCPUs (AMD EPYC).", "PBEsol relaxation of a bulk metal in the DFT code (1 atoms): 7 s on 8 vCPUs (AMD EPYC).", "PBEsol relaxation of a clean slab, 2 runs (80 atoms): 58 to 284 s each on 16 vCPUs (AMD EPYC).", "search for sites and paths on the learned potential PET-MAD-S v1.6.0 (81 atoms): 152 s on 8 vCPUs (Intel Xeon).", "PBEsol single points that steer the search in the DFT code, 2 runs (81 atoms): 9 to 22 s each on one H100.", "search for sites and paths on the learned potential PET-MAD-S v1.6.0, corrected to the DFT points so far, 2 runs (81 atoms): 203 to 309 s each on 8 vCPUs (AMD EPYC, Intel Xeon).", "PBEsol points that settle a minimum, and its search for lower states, in the DFT code, 2 runs (81 atoms): 34 to 37 s each on one H100.", "PBEsol points that settle a saddle, and its search for lower states, in the DFT code (81 atoms): 36 s on one H100.", "PBEsol single point of a clean slab, with the search for lower states, in the DFT code (80 atoms): 21 s on one H100.", "PBEsol states of a free atom in the DFT code (1 atoms): 11 s on 8 vCPUs (AMD EPYC).", "PBEsol single points for the adatom's vibrations in the DFT code, 2 runs (81 atoms): 22 to 23 s each on one H100.", "r²SCAN+rVV10 single point of a clean slab, with the search for lower states, in the DFT code (80 atoms): 51 s on one H100.", "r²SCAN+rVV10 states of a free atom in the DFT code (1 atoms): 40 s on 8 vCPUs (AMD EPYC).", "r²SCAN+rVV10 points that settle a minimum, and its search for lower states, in the DFT code, 2 runs (81 atoms): 52 to 55 s each on one H100.", "r²SCAN+rVV10 points that settle a saddle, and its search for lower states, in the DFT code (81 atoms): 68 s on one H100.", "RPBE relaxation of a bulk metal in the DFT code (1 atoms): 8 s on 8 vCPUs (AMD EPYC).", "RPBE relaxation of a clean slab, 2 runs (80 atoms): 76 to 295 s each on 16 vCPUs (AMD EPYC).", "RPBE single point of a clean slab, with the search for lower states, in the DFT code (80 atoms): 27 s on one H100.", "RPBE states of a free atom in the DFT code (1 atoms): 11 s on 8 vCPUs (AMD EPYC).", "RPBE points that settle a minimum, and its search for lower states, in the DFT code, 2 runs (81 atoms): 32 to 36 s each on one H100.", "RPBE points that settle a saddle, and its search for lower states, in the DFT code (81 atoms): 47 s on one H100."]}